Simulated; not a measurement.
{"formula": "Tm", "space_group": "P6_3/mmc", "property": "the elastic constants, and the bulk, shear and Young's moduli", "method": {"name": "small strains, starting from the crystal as relaxed in BEEF-vdW", "program": "VASP 6.6.1", "run_in": "BEEF-vdW", "as_run": ["VASP strained the relaxed crystal, in BEEF-vdW."], "in_general": "The cell is strained slightly along each independent direction, its atoms are relaxed, and the elastic constants are read from the stresses, in the ground state's own method and magnetic order. The moduli are Hill's means for a dense polycrystal at 0 K. They say how a perfect crystal gives at first, and nothing of when it yields or breaks. Our DFT code, VASP or ABINIT gives the forces and stresses, and our own scripts fit the constants to them. Outside our DFT code they also relax the atoms, and they correct VASP's stress for its cutoff.", "caveats": ["Our PAW files hold the 4f electrons of Tm in the core, as those of a trivalent ion, so its 4f moments and levels are left out unless a method treats that shell by name."]}, "notes": ["VASP strained the relaxed crystal, in BEEF-vdW."], "structure": {"cell": {"a": 3.553, "c": 5.526}, "sites": [["Tm", "2c", "1/3", "2/3", 0.25]], "relaxed_in": "BEEF-vdW", "starting_structure": "a measured one from the Crystallography Open Database"}, "values": {"bulk_modulus_in_GPa": 48, "shear_modulus_in_GPa": 31, "Young's_modulus_in_GPa": 77}, "notes_on_the_results": {"notes": ["Elastic constants in GPa (atoms relaxed under strains of about 2%, x along a and y in the plane of a and b): C₁₁ = 90.1, C₁₂ = 29.4, C₁₃ = 23.9, C₃₃ = 94.6, C₄₄ = 29.9.", "A polycrystal, by Hill's mean: bulk modulus 47.7 GPa, shear modulus 31.1 GPa, Young's modulus 76.7 GPa, Poisson's ratio 0.23."]}, "run_times": {"this_calculation": ["The learned potential PET-OMat, finite-difference Hessian to precondition DFT's relaxation, 4 runs (2 atoms): 1 to 13 s each on 4 vCPUs (AMD EPYC), summing to 28 s.", "VASP, BEEF-vdW relaxation in a fixed cell for the elastic constants, 4 runs (2 atoms, 7,935 k-points): from 40 s (1 step) to 4.0 min (3 steps) on 16 vCPUs, summing to 9.4 min.", "Together these used 2.5 vCPU-hours."]}}